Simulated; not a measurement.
{"formula": "InCrCl3", "space_group": "Pm-3m", "property": "magnetic ground state among collinear orders", "method": {"name": "r²SCAN+U (U = 1 eV on Cr)", "program": "dft", "known_error": "On oxides and halides with a U in our tests, it told rightly whether a magnet has a net moment or is an antiferromagnet in 158 of 184, missed measured ordered moments by 0.3 μB on average, and gave an order to 10 of 11 that really have none. Its competing phases and elements may have used any of our builds. Put on one zero, their energies agreed within 0.13 meV per atom in nine of ten, but about one magnetic run in fifty ended in another state."}, "notes": ["The moments are spins alone, and a site's is that within a sphere whose radius is about 0.4 of its atom's shortest bond.", "The polarisation is averaged over about 0.1 eV."], "caution": "Some of these results are doubtful; see the notes after them.", "structure": {"cell": {"a": 4.953}, "sites": [["In", "1a", 0, 0, 0], ["Cr", "1b", 0.5, 0.5, 0.5], ["Cl", "3c", 0, 0.5, 0.5]], "relaxed_in": "r²SCAN+U (U = 1 eV on Cr)", "starting_structure": "a calculated one from the Alexandria database"}, "values": {"magnetic_order": "ferromagnetic", "kind_of_order_is_decided_in_this_method": true, "net_moment_μB_per_formula_unit": 4.0, "magnetisation_T": 0.38, "site_moments_μB": {"Cr": 3.56}, "spin_polarisation_at_fermi_level_percent": 100, "whole_band_gap_of_the_insulating_spin_eV": 3.81, "list_of_orders": [{"order": "parallel spins", "energy_meV_per_magnetic_atom": 0}, {"order": "spins opposed in 1/6 of the Cr–Cr pairs at 4.95 Å", "energy_meV_per_magnetic_atom": 39}, {"order": "spins opposed in 1/3 of the Cr–Cr pairs at 4.95 Å", "energy_meV_per_magnetic_atom": 116}, {"order": "spins opposed in 2/3 of the Cr–Cr pairs at 4.95 Å", "energy_meV_per_magnetic_atom": 264}, {"order": "spins opposed in all of the Cr–Cr pairs at 4.95 Å", "energy_meV_per_magnetic_atom": 443}]}, "ground_state": {"method": "r²SCAN+U", "program": "dft", "energy_above_hull_meV_per_atom": 30}, "notes_on_the_results": {"notes": ["By their coarse meshes of k-points, the list's energies can be several meV off.", "The pairs that Cl bridges at over 140° are Cr–Cl–Cr at 4.95 Å (180°).", "This is the lowest state found from five collinear starts. The list's distances and energies, per Cr, are from rougher runs with fewer k-points, on the structure relaxed from parallel spins. With the two compared states relaxed and with the full k-points, the best other state of short period (spins opposed in 1/3 of the pairs at 4.95 Å) lies 93 meV per Cr higher. An order that turns over less often, as with two layers up and two down, or unevenly, as with one spin in four, lies closer to parallel spins, at +37 meV per Cr with the full k-points, but isn't counted as the best other state.", "The Cr ions lie on a symmetry axis and, by a rough count from the net moment, may have their d level partly filled, and no run started from a Jahn–Teller distortion that alternates from ion to ion. So r²SCAN+U could have missed a gap that needs such a distortion, or an order of the orbitals or charges.", "The electrons with a U may settle in several states, and this is the lowest that a search found in this cell.", "It is a half-metal, with its gap in the minority spin.", "The crystal comes out as a metal with its U, which suits insulators: a U favours moments, and an order of charges or orbitals that would open a gap can be missed."]}}